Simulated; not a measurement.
{"formula": "HfCr2Al5", "space_group": "I4/mmm", "property": "electric field gradients and quadrupole couplings", "method": {"name": "r²SCAN", "program": "dft", "known_error": "These runs use the DFT code's usual PAW data, as the ground state did."}, "notes": ["The gradients are for atoms at rest. Vzz is the tensor's principal value of largest size. A coupling is the size of eQVzz/h, for the isotope's tabulated quadrupole moment Q (Stone, IAEA, INDC(NDS)-0833, 2021). A site's number counts its element's sites in the structure's order.", "Spin–orbit coupling is left out, which can move the gradients at and beside Hf. In our tests it moved some heavy elements' by next to nothing, and Bi's in Bi₂Se₃ by over half.", "The gradients are those of the magnetic state, whose order, uneven filling of the orbitals or slight distortion can give a site a gradient or an asymmetry that the structure's symmetry forbids. Where it makes a site's atoms differ, the largest is given. An NQR line leaves out the hyperfine field of that order, which would split it.", "The remaining notes are on the crystal's structure and ground state.", "r²SCAN puts the magnetic metals Cr, Fe and Co too low in energy beside many of their compounds, so one that has been made can seem unstable, most of all where that element is among its competing phases.", "r²SCAN can give a metal moments that are too large, or that the real one lacks, and can choose the wrong order."], "caution": "Some of these results are doubtful; see the notes after them.", "values": {"sites": {"Hf": {"Vzz_1e21_V_per_m2": 0.15, "asymmetry": 0.0, "isotope": "177Hf", "quadrupole_coupling_size_MHz": 12.1, "highest_NQR_line_MHz": 2.58}, "Cr": {"Vzz_1e21_V_per_m2": 4.43, "asymmetry": 0.0, "isotope": "53Cr", "quadrupole_coupling_size_MHz": 16.1, "highest_NQR_line_MHz": 8.04}, "Al1": {"Vzz_1e21_V_per_m2": 3.13, "asymmetry": 0.0, "Vzz_axis": "along c", "isotope": "27Al", "quadrupole_coupling_size_MHz": 11.1, "highest_NQR_line_MHz": 3.33}, "Al2": {"Vzz_1e21_V_per_m2": 1.44, "asymmetry": 0.05, "Vzz_axis": "at right angles to c", "isotope": "27Al", "quadrupole_coupling_size_MHz": 5.11, "highest_NQR_line_MHz": 1.53}}}, "structure": {"cell": {"a": 4.03, "c": 15.448}, "sites": [["Hf", "2a", 0, 0, 0], ["Cr", "4e", 0, 0, 0.2447], ["Al", "2b", 0, 0, 0.5], ["Al", "8g", 0, 0.5, 0.1355]], "relaxed_in": "r²SCAN", "starting_structure": "a calculated one from the Alexandria database"}, "ground_state": {"method": "r²SCAN", "program": "dft", "energy_above_hull_meV_per_atom": 55, "magnetic_order": "antiferromagnetic"}, "notes_on_the_results": {"notes": ["By Löwdin's projections in the DFT code, Al1's p orbital along the axis of Vzz holds 0.58 electrons, and the two across it 0.77 each on average; Al2's p orbital along the axis of Vzz holds 0.71 electrons, and the two across it 0.81 each on average. These counts move charge from anions to cations, so they compare only between sites with like neighbours, and to about 0.03 electron. In our tests an imbalance of under 0.2 electron followed the gradient poorly.", "At Hf and Cr, a coarser mesh of k-points may change the gradient by up to a quarter, or by 0.04 × 10²¹ V/m² where it is small.", "The remaining notes are on the crystal's structure and ground state.", "The crystal's relaxation began in space group C2/m with 8 atoms in the primitive cell, and ended within 0.03 Å of the higher symmetry of space group I4/mmm."]}, "run_times": {"this_property": ["r²SCAN single point with electric field gradients (8 atoms, 3,087 k-points, spin-polarised): 73 s on 16 vCPUs (Intel Xeon).", "r²SCAN single point with electric field gradients on a coarser k-mesh as a check (8 atoms, 1,728 k-points, spin-polarised): 3.0 min on 4 vCPUs (Intel Xeon).", "r²SCAN single point (8 atoms, 845 k-points, spin-polarised): 74 s on 16 vCPUs (Intel Xeon).", "Together these used 51 vCPU-minutes."]}}